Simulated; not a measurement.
{"guest": "Cl", "face": "Ta(110)", "about": "Cl in place of Ta, from the face inwards. That bears on whether it gathers at the face of a growing film of Ta, or is buried in it.", "method": "Plane-wave PAW DFT in VASP 6.6.1, with its usual datasets at 450 eV. rev-vdW-DF2 made the structures, from the proposals of the learned potential PET-MAD. RPBE, BEEF-vdW and r²SCAN+rVV10 are single points on those, with all lengths scaled to each one's own lattice. The face is an ideal one, in a small cell with no other defect, and energies are electronic unless they say otherwise. The slab is Ta48, 11.6 Å thick with its lowest 16 atoms held, in a cell of 0.62 nm² by 25.2 Å. Its k-mesh is 3×3 for structures and 4×4 shifted for energies, which are extrapolated from a Gaussian smearing of 0.2 eV, and have a dipole correction. The slab's runs have no spin, and each state was tested for a magnet from one start in rev-vdW-DF2. Against rev-vdW-DF2's, lengths are +1.2% in RPBE, +0.7% in BEEF-vdW, +0.1% in r²SCAN+rVV10. The guest is counted from HCl less ½ H2, in the gas, and the atom that it replaces from solid Ta.", "search": "One Ta atom was replaced in each of 3 of its planes. At each site, PET-MAD relaxed 32 starts up to 1.5 Å off the site, and DFT the lowest one or two that stayed within 2.4 Å of it and left the other atoms on theirs. Any structure in which whole planes of the film had slid was set aside, even if lower, since these values are for the unfaulted film. The guest may be lower between the atoms, on top of the face, or where a neighbour has filled the site, none of which is sought here, and nor is any barrier.", "known_errors": ["Our check against measurements, mostly quoted ones, had only lone atoms in pure metals, with no halogen and only two on a lattice site. It added the interstitials' zero-point energies. For the deepest H's energy against the enthalpy of solution in the bulk, in 14 cases (H), rev-vdW-DF2 was off by a mean 0.11 eV (24% of their mean size), and by 21% in the changes between them, which met our mark. The first figure is 42% in RPBE, 52% in BEEF-vdW and 23% in r²SCAN+rVV10. For the face's state against the deepest, beside the enthalpy of segregation, in 15 cases (C, S, Si and H), rev-vdW-DF2 was off by a mean 0.29 eV (23% of their mean size), and by 56% in the changes between them, which missed our mark. The first figure is 25% in RPBE, 25% in BEEF-vdW and 30% in r²SCAN+rVV10. Those on a lattice site were off by 0.70 eV (50%) and 0.75 eV (79%), against measurements that we had marked beforehand as weak.", "In random samples, the differences between a case's states and tops moved by a mean 0.01 eV (1% of their mean size) and at most 0.10 eV, in 174 cases, with two more k-points each way in rev-vdW-DF2. Lone atoms' formation energies then moved by a mean 0.01 eV (1% of their mean size) and at most 0.14 eV, in 171 cases. The Bader charges' grid wasn't tested.", "Our DFT code, a second code with its own datasets, differed on the energies between states and tops by a mean 0.02 eV (1% of their mean size) and at most 0.14 eV, in 122 cases, and in r²SCAN+rVV10 by a mean 0.02 eV (1% of their mean size) and at most 0.15 eV, in 122 cases. It didn't repeat the formation energies.", "On lattice sites, a larger slab moved those differences in rev-vdW-DF2 by a mean 0.11 eV (13% of their mean size) and at most 0.53 eV, in 18 cases, and the formation energies by a mean 0.09 eV (5% of their mean size) and at most 0.59 eV, in 20 cases.", "Between the atoms, a larger slab moved those differences in rev-vdW-DF2 by a mean 0.08 eV (4% of their mean size) and at most 0.37 eV, in 9 cases, and the formation energies by a mean 0.05 eV (4% of their mean size) and at most 0.20 eV, in 9 cases.", "With three times the starts, on the same potential, 1 of 119 states and 1 of 15 tops were new or over 0.05 eV lower."], "sites": [{"site_under_the_outermost_atoms_Å": 0.0, "the_guest_lies": "beside or over the vacancy, rather than in it", "formation_energy_eV": {"rev-vdW-DF2": -1.2, "RPBE": -0.82, "BEEF-vdW": -1.08, "r²SCAN+rVV10": -1.32, "range": "0.50 eV, 45% of their mean size", "signs": "agree"}, "energy_over_that_at_4.6_Å_eV": {"rev-vdW-DF2": -3.37, "RPBE": -3.69, "BEEF-vdW": -3.73, "r²SCAN+rVV10": -3.73, "range": "0.36 eV, 10% of their mean size", "signs": "agree"}, "in_rev-vdW-DF2": {"move_off_the_site_Å": 2.07, "height_over_the_clean_face's_outermost_atoms_Å": 1.5, "nearest_neighbours_Å": {"Ta": [2.51, 2.78, 2.78]}, "bader_charge_e": -0.71, "largest_move_of_a_film_atom_Å": 0.2, "it_and_its_neighbours_Å": "Cl 0.00 0.00 1.50; Ta 1.66 -1.17 0.03; Ta 1.47 1.75 -0.07; Ta -1.16 -1.98 -0.07"}}, {"site_under_the_outermost_atoms_Å": 2.2, "the_guest_lies": "beside or over the vacancy, rather than in it", "formation_energy_eV": {"rev-vdW-DF2": 2.49, "RPBE": 3.14, "BEEF-vdW": 2.91, "r²SCAN+rVV10": 2.65, "range": "0.65 eV, 23% of their mean size", "signs": "agree"}, "energy_over_that_at_4.6_Å_eV": {"rev-vdW-DF2": 0.32, "RPBE": 0.27, "BEEF-vdW": 0.26, "r²SCAN+rVV10": 0.25, "range": "0.07 eV, 25% of their mean size", "signs": "agree"}, "in_rev-vdW-DF2": {"move_off_the_site_Å": 0.83, "height_over_the_clean_face's_outermost_atoms_Å": -2.9, "nearest_neighbours_Å": {"Ta": [2.48, 2.48, 2.56, 2.56, 2.57]}, "bader_charge_e": -0.9, "largest_move_of_a_film_atom_Å": 0.16, "it_and_its_neighbours_Å": "Cl 0.00 0.00 -2.90; Ta 1.70 -0.55 -4.63; Ta -1.08 1.42 -4.63; Ta 0.31 -2.43 -2.17; Ta -2.39 -0.52 -2.17; Ta -1.09 -1.54 -4.65"}}, {"site_under_the_outermost_atoms_Å": 4.6, "the_guest_lies": "beside or over the vacancy, rather than in it", "formation_energy_eV": {"rev-vdW-DF2": 2.17, "RPBE": 2.87, "BEEF-vdW": 2.65, "r²SCAN+rVV10": 2.4, "range": "0.70 eV, 28% of their mean size", "signs": "agree"}, "in_rev-vdW-DF2": {"move_off_the_site_Å": 0.82, "height_over_the_clean_face's_outermost_atoms_Å": -5.16, "nearest_neighbours_Å": {"Ta": [2.53, 2.53, 2.53, 2.53, 2.58]}, "bader_charge_e": -0.9, "largest_move_of_a_film_atom_Å": 0.09, "it_and_its_neighbours_Å": "Cl 0.00 0.00 -5.16; Ta 2.40 0.47 -4.54; Ta -0.35 2.42 -4.54; Ta -1.72 0.49 -6.94; Ta 1.04 -1.46 -6.94; Ta 1.06 1.50 -6.98"}}], "run_times": ["rev-vdW-DF2 single points on a crystal at several volumes in VASP (1 atoms): 398 s on 16 vCPUs (AMD EPYC).", "RPBE single points on a crystal at several volumes in VASP (1 atoms): 25 s on 16 vCPUs (AMD EPYC).", "BEEF-vdW single points on a crystal at several volumes in VASP (1 atoms): 386 s on 16 vCPUs (AMD EPYC).", "r²SCAN+rVV10 single points on a crystal at several volumes in VASP (1 atoms): 97 s on 16 vCPUs (AMD EPYC).", "a search with the learned potential PET-MAD, 4 runs (48 atoms): 24 to 51 s each on 16 vCPUs (AMD EPYC, Intel Xeon).", "rev-vdW-DF2 relaxation of a slab in VASP, with the learned potential PET-MAD choosing the steps, 8 runs (48 atoms): 548 to 1,197 s each on 16 vCPUs (AMD EPYC, Intel Xeon).", "rev-vdW-DF2 single point on a slab in VASP, with Bader's charges by critic2, 5 runs (48 atoms): 451 to 751 s each on 16 vCPUs (AMD EPYC).", "RPBE, BEEF-vdW and r²SCAN+rVV10 single points on a slab in VASP, 4 runs (48 atoms): 1,507 to 2,220 s each on 16 vCPUs (AMD EPYC).", "rev-vdW-DF2 test for spin in VASP, 4 runs (48 atoms): 1,178 to 2,977 s each on 16 vCPUs (AMD EPYC).", "rev-vdW-DF2 relaxation of a molecule, and its single points in four functionals, in VASP, 2 runs (2 atoms): 132 to 182 s each on 16 vCPUs (AMD EPYC)."]}